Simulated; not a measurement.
{"formula": "Li8NbO6", "space_group": "P-1", "property": "electric field gradients and quadrupole couplings", "method": {"name": "r²SCAN", "program": "dft", "known_error": "In our tests on 74 crystals, none a known magnet or with a U, 83 quadrupole couplings lay typically 10% from the measured ones, but small ones can be far off, and in four salts with nearly degenerate d orbitals Fe's Mössbauer splittings were mostly 1.6 to 3 times too large."}, "notes": ["The gradients are for atoms at rest. Vzz is the tensor's principal value of largest size. A coupling is the size of eQVzz/h, for the isotope's tabulated quadrupole moment Q (Stone, IAEA, INDC(NDS)-0833, 2021). A site's number counts its element's sites in the structure's order.", "The gradients are those of the magnetic state, whose order, uneven filling of the orbitals or slight distortion can give a site a gradient or an asymmetry that the structure's symmetry forbids. Where it makes a site's atoms differ, the largest is given. An NQR line leaves out the hyperfine field of that order, which would split it.", "The remaining notes are on the crystal's structure and ground state.", "r²SCAN can choose the wrong magnetic order, or give one to a crystal that really has none."], "caution": "Some of these results are doubtful; see the notes after them.", "values": {"sites": {"Li1": {"Vzz_1e21_V_per_m2": -0.126, "asymmetry": 0.67, "isotope": "7Li", "quadrupole_coupling_size_MHz": 0.121, "highest_NQR_line_MHz": 0.065}, "Li2": {"Vzz_1e21_V_per_m2": -0.134, "asymmetry": 0.3, "isotope": "7Li", "quadrupole_coupling_size_MHz": 0.13, "highest_NQR_line_MHz": 0.066}, "Li3": {"Vzz_1e21_V_per_m2": -0.084, "asymmetry": 0.75, "isotope": "7Li", "quadrupole_coupling_size_MHz": 0.081, "highest_NQR_line_MHz": 0.044}, "Li4": {"Vzz_1e21_V_per_m2": -0.115, "asymmetry": 0.82, "isotope": "7Li", "quadrupole_coupling_size_MHz": 0.111, "highest_NQR_line_MHz": 0.061}, "Nb": {"Vzz_1e21_V_per_m2": 5.27, "asymmetry": 0.78, "Vzz_axis": "at 30° to its shortest bond (to O)", "isotope": "93Nb", "quadrupole_coupling_size_MHz": 40.8, "highest_NQR_line_MHz": 6.45}, "O1": {"Vzz_1e21_V_per_m2": -1.17, "asymmetry": 0.93, "isotope": "17O", "quadrupole_coupling_size_MHz": 0.722, "highest_NQR_line_MHz": 0.193}, "O2": {"Vzz_1e21_V_per_m2": -2.04, "asymmetry": 0.55, "isotope": "17O", "quadrupole_coupling_size_MHz": 1.26, "highest_NQR_line_MHz": 0.36}, "O3": {"Vzz_1e21_V_per_m2": 1.64, "asymmetry": 0.58, "isotope": "17O", "quadrupole_coupling_size_MHz": 1.01, "highest_NQR_line_MHz": 0.287}}}, "structure": {"cell": {"a": 5.331, "b": 5.453, "c": 5.923, "alpha": 91.2, "beta": 115.75, "gamma": 119.01}, "sites": [["Li", "2i", 0.1286, 0.2356, 0.6372], ["Li", "2i", 0.2632, 0.4962, 0.3672], ["Li", "2i", 0.2994, 0.6317, 0.9748], ["Li", "2i", 0.4115, 0.8973, 0.646], ["Nb", "1a", 0, 0, 0], ["O", "2i", 0.1297, 0.9055, 0.7539], ["O", "2i", 0.1565, 0.7626, 0.2436], ["O", "2i", 0.4812, 0.391, 0.2404]], "relaxed_in": "r²SCAN", "starting_structure": "a calculated one from the Open Quantum Materials Database"}, "ground_state": {"method": "r²SCAN", "program": "dft", "energy_above_hull_meV_per_atom": 57, "magnetic_order": "antiferromagnetic"}, "notes_on_the_results": {"notes": ["By Löwdin's projections, Nb's d orbitals hold 3.39 electrons, and dxy + dx²−y² − (dxz + dyz)/2 − dz² is +0.56, with z along the axis of Vzz. These counts move charge from anions to cations, so they compare only between sites with like neighbours, and to about 0.03 electron. A positive imbalance makes Vzz more positive, but uneven p orbitals, which aren't counted, often outweigh it.", "Where the asymmetry is near 1, Vzz's sign and axis say little.", "The remaining notes are on the crystal's structure and ground state.", "The crystal's relaxation began in space group R-3 with 15 atoms in the primitive cell, and didn't keep that symmetry.", "Without a U, the gap in r²SCAN of a compound with moments on an open d shell can be several times too narrow."]}, "run_times": {"this_property": ["r²SCAN single point with electric field gradients (30 atoms, 200 k-points, spin-polarised): 45 s on 16 vCPUs (AMD EPYC).", "r²SCAN single point (30 atoms, 200 k-points, spin-polarised): 58 s on 16 vCPUs (AMD EPYC).", "Together these used 27 vCPU-minutes."]}}